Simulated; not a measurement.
{"material": "HfAuGa", "space_group": "P-6m2 (187)", "method": "Plane-wave PAW DFT in our DFT code, on a perfect, fully ordered crystal, which may really be disordered, or stable only at another pressure or temperature. The main method, r²SCAN, relaxed it at 0 K within its space group, and searched its primitive cell for a lower electronic or magnetic state. Its Fermi surface is in r²SCAN, PBEsol, LAK (the meta-GGA of Lebeda, Aschebrock and Kümmel), HSE06 and r²SCAN with spin–orbit coupling, all from that structure and any moments, with no further search. Spin–orbit coupling is left out unless it's named. The interpolated bands were cut into sheets at a row of energies, for a thermal mean at 295 K, and Chambers's formula was summed over the electrons' semiclassical orbits on them, without magnetic breakdown. Except in any section on phonons, the scattering isn't calculated. Every state is assumed to have either the same mean free path λ or the same relaxation time, whose size then cancels from the weak-field Hall coefficient.", "definitions": "The Hall tensor R is that of E = (R B) × J, and is negative for electrons. Its mean is a third of its trace. The Hall density is 1/|eR|, from that mean, and counts the carriers only for a single round pocket. ρλ is the resistivity times an equal path, and its mean is that of the mean conductivity. The Hall mobility is the size of the mean R over the mean resistivity, so in an anisotropic metal it mixes directions. It's left out where the anisotropy is extreme, or puts it above the mobility for every choice of axes. The ballistic conductance is per area of the named plane. x lies along a, y in the plane of a and b, and z at right angles to both.", "tests": "Our tests, as shares of a Hall tensor's largest component (or of 0.5e-10 m³/C, if that is more), for assumed scattering: in the main method, finer meshes and sheets moved about 4,000 metals' tensors at 0 K by a median 0.3%, about one in 100 by over 10%, and the worst by 56%. Our own sum over the triangles stands in for the orbits where the usual sheets failed, where ρλ differs over tenfold between directions, or where the tensors at 0 and 295 K lie very far apart. In PBEsol, VASP with BoltzTraP2 repeated 131 cells of up to 8 atoms within a median 2.5% for equal paths and 5% for equal times, though a tenth were over about 20% off, and the worst 73%. The finer settings moved the mean transverse magnetoresistance at 100 T nm by a median 0.3% of itself and up to 20%, where it's over 0.001%. HSE06's k-mesh is twice as coarse as the others', and neither it nor the phonons' meshes were tested.", "lab_check": "Our Hall coefficients missed their lab check, which was fixed beforehand for equal paths. In 15 nonmagnetic compounds at room temperature, two of them silicides and none an aluminide, the main method's differed from the measured ones by a median 59%, with one sign wrong, and 5 of 14 elements' signs were wrong too. For equal times the compounds' differed by 57%, with no sign wrong. With the phonons' own scattering they differed by 39%, with no sign wrong, in the 14 that gave a value. Most of the measurements are of films or were read off figures, and three doubtful ones were left out. Other studies of three of our worst misses, which we looked for only afterwards, differ from those used by up to tenfold and lie nearer to ours, so these figures may overstate our errors up to twofold.", "doubts": ["Some of these results are doubtful; see the notes after them."], "with_the_phonons'_scattering": {"method": "The linearised Boltzmann equation was solved at 295 K, at each functional's own 0 K lattice and without spin–orbit coupling, with harmonic phonons and their couplings from density-functional perturbation theory. It leaves out thermal expansion, anharmonicity, defects and all other scattering. The mean free path is ρλ over the resistivity, averaged over three axes.", "by_method": {"r²SCAN": {"Hall_coefficient_1e-10_m3_C": {"field along a": 32.5, "field along c": 53.3, "mean": 39.5}, "resistivity_uohm_cm": {"along a": 44.5, "along c": 86.7, "mean": 53.1}, "mean_free_path_nm": 7.27, "Hall_mobility_cm2_V_s": 74.0, "cell_lengths_A": [4.323, 4.323, 6.716]}}, "the_resistivity's_lab_check": "This method missed its lab check. At room temperature the main method differed from the measured phonon-limited resistivities of 10 compounds by a factor of 1.6 on average (7 too low). Studies of one compound can differ by 70%. It differed from 16 less certain values, most of which include defects' resistance, by a factor of 1.9 on average (15 too low)."}, "Hall_coefficient_at_295_K_for_assumed_scattering_1e-10_m3_C": {"r²SCAN": {"equal_mean_free_paths": {"field along a": -17.9, "field along c": 21.3, "mean": -4.81}, "equal_relaxation_times": {"field along a": 17.7, "field along c": 42.8, "mean": 26.1}}, "PBEsol": {"equal_mean_free_paths": {"field along a": -13.9, "field along c": 18.0, "mean": -3.27}, "equal_relaxation_times": {"field along a": 12.7, "field along c": 33.9, "mean": 19.7}}, "LAK": {"equal_mean_free_paths": {"field along a": -20.1, "field along c": 23.2, "mean": -5.69}, "equal_relaxation_times": {"field along a": 22.2, "field along c": 48.9, "mean": 31.1}}, "HSE06": {"equal_mean_free_paths": {"field along a": -23.1, "field along c": 21.8, "mean": -8.11}, "equal_relaxation_times": {"field along a": 21.7, "field along c": 49.0, "mean": 30.8}}, "r²SCAN with spin–orbit coupling": {"equal_mean_free_paths": {"field along a": -19.0, "field along c": 23.0, "mean": -4.99}, "equal_relaxation_times": {"field along a": 18.8, "field along c": 44.3, "mean": 27.3}}}, "its_mean_for_equal_paths": {"sign": "All 5 methods with a value have it negative, though they share that assumption.", "range_across_methods_1e-10_m3_C": 4.84, "as_percent_of_their_mean_size": 90.0, "equal_times_give_the_opposite_sign_in": ["r²SCAN", "PBEsol", "LAK", "HSE06", "r²SCAN with spin–orbit coupling"]}, "by_band_in_r²SCAN_for_equal_paths": {"about": "The bands near the Fermi level, upwards in energy, but for those with next to no part. Two that a screw axis sticks together on a face of the zone count as one.", "bands": [{"percent_of_the_conductivity": 17.5, "part_of_the_mean_Hall_coefficient_1e-10_m3_C": 4.64}, {"percent_of_the_conductivity": 24.0, "part_of_the_mean_Hall_coefficient_1e-10_m3_C": 5.24}, {"percent_of_the_conductivity": 58.5, "part_of_the_mean_Hall_coefficient_1e-10_m3_C": -14.7}]}, "magnetoresistance": {"about": "The rise of the resistivity in a field, in % and to no finer than 0.001, for equal paths. It depends only on the field times the path. A mean is over fields and currents along x, y and z. These values have no lab check.", "transverse_mean": {"r²SCAN": {"100 T nm": 0.73, "1000 T nm": 40.0}, "PBEsol": {"100 T nm": 0.62, "1000 T nm": 36.0}, "LAK": {"100 T nm": 0.8, "1000 T nm": 43.0}, "HSE06": {"100 T nm": 0.9, "1000 T nm": 47.0}, "r²SCAN with spin–orbit coupling": {"100 T nm": 0.8, "1000 T nm": 41.0}}, "longitudinal_mean": {"r²SCAN": {"100 T nm": 0.29, "1000 T nm": 12.0}, "PBEsol": {"100 T nm": 0.26, "1000 T nm": 11.0}, "LAK": {"100 T nm": 0.32, "1000 T nm": 12.0}, "HSE06": {"100 T nm": 0.35, "1000 T nm": 12.0}, "r²SCAN with spin–orbit coupling": {"100 T nm": 0.32, "1000 T nm": 12.0}}, "in_r²SCAN_at_100_T_nm": {"field along x": {"current along x": 0.43, "current along y": 1.0, "current along z": 0.88}, "field along y": {"current along x": 1.0, "current along y": 0.43, "current along z": 0.88}, "field along z": {"current along x": 0.26, "current along y": 0.26, "current along z": 0.02}}}, "Fermi_surface": {"r²SCAN": {"rho_lambda_1e-16_ohm_m2": {"along a": 39.3, "along c": 35.8, "mean": 38.1}, "mean_speed_1e5_m_s": 4.57, "ballistic_conductance_1e15_S_m2": {"(0001)": 0.199, "(10-10)": 0.188, "(11-20)": 0.19, "(10-11)": 0.198}}, "PBEsol": {"rho_lambda_1e-16_ohm_m2": {"along a": 34.7, "along c": 31.2, "mean": 33.4}, "mean_speed_1e5_m_s": 4.51, "ballistic_conductance_1e15_S_m2": {"(0001)": 0.228, "(10-10)": 0.214, "(11-20)": 0.216, "(10-11)": 0.226}}, "LAK": {"rho_lambda_1e-16_ohm_m2": {"along a": 42.6, "along c": 38.4, "mean": 41.1}, "mean_speed_1e5_m_s": 4.63, "ballistic_conductance_1e15_S_m2": {"(0001)": 0.185, "(10-10)": 0.174, "(11-20)": 0.176, "(10-11)": 0.183}}, "HSE06": {"rho_lambda_1e-16_ohm_m2": {"along a": 42.5, "along c": 43.8, "mean": 42.9}, "mean_speed_1e5_m_s": 5.02, "ballistic_conductance_1e15_S_m2": {"(0001)": 0.168, "(10-10)": 0.172, "(11-20)": 0.175, "(10-11)": 0.177}}, "r²SCAN with spin–orbit coupling": {"rho_lambda_1e-16_ohm_m2": {"along a": 42.1, "along c": 36.3, "mean": 40.0}, "mean_speed_1e5_m_s": 4.38, "ballistic_conductance_1e15_S_m2": {"(0001)": 0.194, "(10-10)": 0.176, "(11-20)": 0.179, "(10-11)": 0.188}}}, "at_0_K": {"Hall_coefficient_1e-10_m3_C": {"r²SCAN": {"equal_mean_free_paths": {"field along a": -18.2, "field along c": 20.2, "mean": -5.4}, "equal_relaxation_times": {"field along a": 17.1, "field along c": 42.1, "mean": 25.4}}, "LAK": {"equal_mean_free_paths": {"field along a": -21.0, "field along c": 21.7, "mean": -6.74}, "equal_relaxation_times": {"field along a": 21.6, "field along c": 48.2, "mean": 30.5}}, "HSE06": {"equal_mean_free_paths": {"field along a": -24.9, "field along c": 21.2, "mean": -9.56}, "equal_relaxation_times": {"field along a": 21.3, "field along c": 48.7, "mean": 30.4}}, "r²SCAN with spin–orbit coupling": {"equal_mean_free_paths": {"field along a": -19.7, "field along c": 21.5, "mean": -5.93}, "equal_relaxation_times": {"field along a": 18.2, "field along c": 43.6, "mean": 26.7}}}, "largest_change_of_a_component_with_finer_meshes_and_sheets_in_r²SCAN": {"equal_mean_free_paths": {"1e-10_m3_C": 0.013, "percent_of_the_largest_component": 0.1}, "equal_relaxation_times": {"1e-10_m3_C": 0.015, "percent_of_the_largest_component": 0.0}}}, "copper_calculated_likewise": {"Hall_coefficient_at_295_K_1e-10_m3_C": {"with_the_phonons'_scattering": {"r²SCAN": -0.399, "PBEsol": -0.389, "RPBE": -0.477}, "equal_mean_free_paths": {"r²SCAN": -0.357, "PBEsol": -0.358, "LAK": -0.35, "HSE06": -0.375}, "equal_relaxation_times": {"r²SCAN": -0.452, "PBEsol": -0.453, "LAK": -0.444, "HSE06": -0.472}}, "transverse_magnetoresistance_at_100_T_nm_percent": {"r²SCAN": 0.027, "PBEsol": 0.027, "LAK": 0.027, "HSE06": 0.028}}, "structure_in_r²SCAN": {"conventional_cell": {"lengths_A": [4.3235, 4.3235, 6.7157], "angles_deg": [90.0, 90.0, 120.0]}, "primitive_vectors_A": [[4.3235, 0.0, 0.0], [-2.1617, 3.7442, 0.0], [0.0, 0.0, 6.7157]], "fractional_sites": [["Hf", 0.0, 0.0, 0.0], ["Hf", 0.0, 0.0, 0.5], ["Au", 0.3333, 0.6667, 0.2114], ["Au", 0.3333, 0.6667, 0.7886], ["Ga", 0.6667, 0.3333, 0.292], ["Ga", 0.6667, 0.3333, 0.708]]}, "notes_on_the_results": {"doubts": ["The mean Hall coefficient's sign depends on the scattering: r²SCAN's for equal paths is the opposite of that for equal times and the phonons' own scattering in r²SCAN, and so may be wrong.", "In r²SCAN its bands' parts of the mean Hall coefficient for equal paths nearly cancel, so unequal scattering could change even its sign."]}, "run_times": ["r²SCAN relaxation of the crystal, with a search for lower electronic states, in our DFT code (6 atoms): 129 s on 32 vCPUs (AMD EPYC 9755).", "r²SCAN Fermi sheets at 295 K, with their orbits in a magnetic field, in our DFT code (6 atoms): 50 s on 16 vCPUs (Intel Xeon).", "r²SCAN Fermi sheets at 0 K, with their orbits in a magnetic field, in our DFT code, 2 runs (6 atoms): 35 to 45 s each on 16 vCPUs (AMD EPYC 9755, Intel Xeon).", "PBEsol Fermi sheets at 295 K, with their orbits in a magnetic field, in our DFT code (6 atoms): 20 s on 16 vCPUs (AMD EPYC).", "LAK Fermi sheets at 295 K, with their orbits in a magnetic field, in our DFT code (6 atoms): 65 s on 16 vCPUs (Intel Xeon).", "LAK Fermi sheets at 0 K, with their orbits in a magnetic field, in our DFT code (6 atoms): 37 s on 16 vCPUs (AMD EPYC 9755).", "HSE06 Fermi sheets at 295 K, with their orbits in a magnetic field, in our DFT code (6 atoms): 112 s on 16 vCPUs (AMD EPYC 9755).", "HSE06 Fermi sheets at 0 K, with their orbits in a magnetic field, in our DFT code (6 atoms): 94 s on 16 vCPUs (Intel Xeon).", "r²SCAN with spin–orbit coupling Fermi sheets at 295 K, with their orbits in a magnetic field, in our DFT code (6 atoms): 104 s on 16 vCPUs (AMD EPYC).", "r²SCAN with spin–orbit coupling Fermi sheets at 0 K, with their orbits in a magnetic field, in our DFT code (6 atoms): 75 s on 16 vCPUs (Intel Xeon).", "r²SCAN phonons and their Hall coefficient, in our DFT code (6 atoms): 2,116 s on 32 vCPUs (Intel Xeon)."]}